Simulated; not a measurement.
{"formula": "Fe2NiAu", "space_group": "P4/mmm", "property": "Bader charges", "method": {"name": "r²SCAN, with Bader's analysis of the density", "program": "our DFT code", "known_error": "In our tests on over 100 crystals, our DFT code's and VASP's mean charges of an element differed by 0.01 e in the median, and by about 0.3 e at most, in perchlorates, where our DFT code's match a calculation with all the electrons."}, "notes": ["A Bader charge is not an oxidation state: in a salt it's usually smaller, and in an alloy it also counts how the atoms share the space.", "Our own script averages the atoms' charges, and gives any maximum of the density on a bond between two like atoms of a non-metal or metalloid to those atoms.", "Electrons between the atoms, as in an electride, count as an atom's unless the density has a maximum there.", "The values leave out spin–orbit coupling.", "The remaining notes are on the crystal's structure and ground state.", "r²SCAN puts the magnetic metals Cr, Fe and Co too low in energy beside many of their compounds, so one that has been made can seem unstable, most of all where that element is among its competing phases.", "r²SCAN can give a metal moments that are too large, or that the real one lacks, and can choose the wrong order."], "structure": {"cell": {"a": 3.67, "c": 3.871}, "sites": [["Fe", "2e", 0, 0.5, 0.5], ["Ni", "1a", 0, 0, 0], ["Au", "1c", 0.5, 0.5, 0]], "relaxed_in": "r²SCAN", "starting_structure": "a calculated one from the Alexandria database"}, "values": {"mean_charges_e": {"Fe": 0.5, "Ni": -0.03, "Au": -0.97}, "mean_basin_volumes_Å3": {"Fe": 11.0, "Ni": 11.7, "Au": 18.5}}, "ground_state": {"method": "r²SCAN", "program": "our DFT code", "energy_above_hull_meV_per_atom": 61, "magnetic_order": "ferromagnetic"}, "run_times": {"this_property": ["Our DFT code, r²SCAN single point with Bader charges (4 atoms, 3,888 k-points, spin-polarised): 88 s on 4 vCPUs (AMD EPYC)."]}}